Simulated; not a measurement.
{"material": "amorphous As₃₉Te₃₃Se₂₈", "family": "selector and phase-change alloys", "design": {"base": "Se", "second": "Te", "second_percent": 33, "third": "As", "third_percent": 39, "fourth": null, "fourth_percent": 0}, "nominal_atomic_percent": {"As": 39.0, "Se": 28.0, "Te": 33.0}, "method": "One cell of this glass, which learned potentials quenched from the melt and DFT then relaxed. One cell's values scatter about the glass's. The melts were cooled under a load, which was chosen to bring six trial glasses near their measured densities. So fast a quench leaves more disorder than a real glass has, and the composition may really crystallise or unmix. VASP then calculated the cells in r²SCAN+rVV10 at one k-point, without spin. A cell counts as relaxed if no force is over 0.15 eV/Å. A learned potential proposes how the ions follow a strain or a field, and directions in which it slides are pinned. That can leave one cell's modulus a fifth too high. The moduli are Voigt's averages, an upper bound. Neighbours are counted within 0.4 Å of the sum of their covalent radii but not across four-membered rings, and their means are over the atoms. The mean bond length averages each kind of bond's median. The formation energy is from the elements' crystals and molecules, whose runs had their own cutoff and k-meshes, with no correction. The electrons' responses are plain r²SCAN's. The spectrum is of independent electrons on a finer mesh, with the empty bands raised by HSE06's shift. Tauc's line is fitted where α is 100,000 to 400,000 per cm. The index is at 1550 nm, from that spectrum alone. The index leaves out the defects' absorption, below the Tauc gap or under 0.25 eV in r²SCAN. A nearly gapless cell's index can be a fifth from the others'.", "check_against_measurements": {"summary": "Against measurements on chalcogenide films and glasses, this method's mean error, and its root-mean-square error in a change, were: density 3% low and 4% (32 cases, and 1 with no value); Young's modulus 14% low and 20% (32 cases); index 7% high and 11% (18 cases); dielectric constant κ 4% high and 24% (8 cases, and 2 with no value); Tauc gap 22% low and 29% (27 cases). Over amorphous materials of all sorts, they were 1% high and 2% for 50 bond lengths, and 1% high and 13% for 53 coordination numbers. Between like materials the Tauc gap did no better than predicting no change. There were too few cases to judge dielectric constant κ. No formation energy or thermal conductivity was compared.", "properties": {"density": {"bar": "met", "least_change_taken_as_resolved": "10%"}, "Young's modulus": {"bar": "missed, with an error in a change of 20%, against a bar of 13% and 44% for predicting no change", "least_change_taken_as_resolved": "22%"}, "refractive index": {"bar": "missed, with an error in a change of 11%, against a bar of 3.5% and 22% for predicting no change", "least_change_taken_as_resolved": "13%"}, "mean bond length": {"bar": "missed, with an error in a change of 2.7% among films, against a bar of 2% and 22% for predicting no change", "least_change_taken_as_resolved": "4%"}, "mean coordination number": {"bar": "missed, with an error in a change of 13% (15% among films), against a bar of 10% and 69% for predicting no change", "least_change_taken_as_resolved": "17%"}}, "failed": {"Tauc gap, between like materials": "an error in a change of 29%, against a bar of 9% and 24% for predicting no change"}}, "atoms_in_the_cell": {"As": 40, "Se": 29, "Te": 34}, "density_g_per_cm3": 5.025, "youngs_modulus_gpa": 18.897, "mean_coordination": 2.408, "mean_bond_length_angstrom": 2.559, "formation_energy_ev_per_atom": 0.055, "refractive_index": 3.652, "tauc_gap_ev": 0.996, "bulk_modulus_gpa": 15.591, "shear_modulus_gpa": 7.279, "hse06_gap_between_levels_at_gamma_ev": 0.472, "failures": ["It gave no response to a field. Its gap in r²SCAN is under 0.25 eV, which is too narrow for a finite field."], "structure_from_the_learned_potential": {"cubic_cell_side_angstrom": 14.7, "positions_angstrom": {"As": [[2.57, 10.856, 6.08], [8.077, 1.275, 10.088], [1.525, 4.19, 9.912], [6.166, 11.95, 1.391], [7.47, 6.272, 3.053], [2.744, 3.489, 7.815], [4.788, 13.946, 13.551], [2.204, 0.201, 5.416], [13.178, 9.23, 9.504], [6.971, 9.085, 13.885], [3.285, 4.741, 13.194], [2.274, 1.944, 10.753], [13.618, 11.828, 4.628], [8.641, 12.013, 12.67], [8.873, 4.821, 8.901], [14.213, 6.454, 3.333], [10.811, 10.857, 12.125], [11.153, 13.318, 2.615], [10.55, 0.066, 14.498], [2.903, 6.942, 6.241], [11.103, 3.896, 0.413], [10.823, 7.139, 11.877], [1.837, 9.479, 9.866], [9.977, 6.091, 0.749], [2.221, 10.453, 1.884], [12.135, 5.461, 5.792], [10.563, 3.457, 12.717], [5.185, 9.383, 8.857], [9.916, 5.939, 3.243], [13.255, 0.556, 10.497], [9.956, 8.493, 9.921], [4.168, 12.037, 4.627], [0.235, 1.723, 5.764], [4.513, 1.495, 14.61], [6.487, 0.029, 4.496], [4.58, 6.361, 14.536], [9.987, 12.027, 6.086], [5.339, 13.427, 6.279], [1.154, 4.013, 5.98], [14.538, 9.501, 12.737]], "Se": [[4.255, 5.291, 7.354], [5.463, 7.575, 12.693], [7.027, 10.904, 8.414], [7.385, 10.154, 11.766], [2.599, 13.017, 13.834], [1.326, 2.092, 12.989], [9.364, 12.114, 3.759], [10.575, 8.853, 13.573], [12.099, 10.791, 6.198], [12.371, 1.347, 13.72], [7.925, 8.603, 2.404], [7.696, 5.218, 0.899], [0.583, 11.142, 11.118], [4.651, 0.822, 3.231], [5.084, 10.435, 14.586], [3.861, 0.4, 7.21], [12.518, 14.013, 4.481], [10.254, 0.803, 2.159], [12.834, 7.683, 4.978], [2.174, 9.091, 13.149], [3.545, 11.111, 9.18], [0.343, 9.331, 7.912], [13.024, 4.411, 3.794], [14.15, 7.685, 11.061], [11.675, 7.627, 8.418], [6.367, 14.218, 9.901], [0.641, 0.871, 9.295], [4.388, 14.18, 11.198], [12.353, 12.24, 13.101]], "Te": [[3.014, 12.938, 2.446], [8.655, 9.777, 6.664], [10.291, 8.49, 3.805], [8.713, 11.521, 0.565], [13.078, 7.344, 1.066], [8.438, 1.5, 13.576], [1.674, 3.507, 2.137], [13.536, 4.782, 14.661], [8.715, 0.168, 7.765], [12.644, 4.235, 11.146], [0.356, 14.567, 13.664], [8.867, 3.293, 4.863], [8.326, 5.557, 6.397], [7.791, 7.172, 9.179], [6.703, 3.441, 9.444], [14.048, 5.086, 7.553], [0.174, 1.372, 3.114], [3.392, 5.804, 10.789], [12.69, 13.306, 8.799], [6.801, 1.207, 1.176], [4.029, 3.787, 3.667], [0.853, 12.909, 6.618], [3.543, 6.555, 3.682], [6.082, 10.365, 3.602], [1.308, 9.54, 4.181], [8.809, 5.457, 12.248], [5.219, 3.012, 12.624], [12.62, 10.298, 2.258], [6.672, 2.082, 6.139], [14.654, 11.439, 0.82], [10.078, 13.026, 9.506], [11.662, 2.364, 9.397], [4.974, 8.569, 6.312], [2.07, 7.285, 0.252]]}}, "structure_relaxed_by_dft": {"cubic_cell_side_angstrom": 14.707, "positions_angstrom": {"As": [[2.614, 10.964, 5.973], [8.215, 1.239, 10.196], [1.557, 4.364, 9.974], [5.905, 12.149, 1.218], [7.616, 5.774, 3.127], [2.843, 3.612, 7.916], [4.968, 13.843, 13.411], [2.312, 0.231, 5.589], [13.218, 9.142, 9.478], [7.062, 8.99, 14.106], [3.262, 4.667, 13.27], [2.01, 2.039, 10.829], [13.518, 11.628, 4.625], [8.533, 11.995, 12.781], [8.929, 4.96, 8.912], [14.301, 6.52, 3.372], [10.918, 11.019, 12.428], [11.172, 13.087, 2.483], [10.226, 14.545, 14.212], [3.089, 7.121, 6.153], [11.305, 3.798, 0.231], [10.937, 7.304, 11.923], [1.872, 9.533, 9.761], [10.07, 5.893, 0.78], [2.236, 10.498, 1.647], [12.253, 5.419, 5.793], [10.405, 3.666, 12.565], [5.205, 9.453, 8.769], [10.091, 5.786, 3.304], [13.112, 0.962, 10.051], [10.015, 8.652, 9.949], [3.897, 12.517, 4.553], [0.331, 1.77, 5.801], [4.527, 1.266, 0.03], [6.577, 0.042, 4.732], [4.613, 6.233, 14.669], [10.001, 12.156, 6.061], [5.34, 13.335, 6.408], [1.321, 4.061, 5.98], [14.642, 9.252, 12.707]], "Se": [[4.316, 5.468, 7.422], [5.461, 7.519, 12.874], [7.113, 10.946, 8.648], [7.504, 10.006, 11.894], [2.775, 12.898, 13.796], [0.751, 2.125, 12.906], [9.302, 12.114, 3.76], [10.722, 8.995, 13.71], [11.947, 10.688, 6.225], [11.807, 0.964, 12.741], [7.568, 8.213, 2.653], [7.953, 4.653, 1.039], [0.624, 11.044, 11.191], [4.785, 0.774, 3.344], [5.087, 10.286, 14.596], [3.901, 0.279, 7.474], [12.543, 13.852, 4.312], [10.563, 0.655, 1.754], [12.805, 7.671, 4.952], [2.238, 8.865, 13.198], [3.501, 11.188, 9.021], [0.296, 9.382, 7.842], [13.297, 4.371, 3.86], [14.357, 7.553, 10.926], [11.64, 7.671, 8.376], [6.439, 14.247, 9.91], [0.604, 1.129, 9.038], [4.41, 14.394, 11.158], [12.098, 12.358, 13.994]], "Te": [[2.896, 13.152, 1.692], [8.583, 9.994, 6.7], [9.977, 8.382, 3.733], [8.488, 11.492, 0.642], [13.138, 7.271, 1.088], [8.199, 1.498, 13.559], [1.939, 3.464, 2.18], [13.661, 4.87, 14.467], [8.742, 0.019, 7.865], [12.337, 4.44, 10.864], [14.155, 14.608, 13.235], [8.818, 3.198, 5.269], [8.206, 5.599, 6.497], [7.834, 7.319, 9.371], [6.867, 3.473, 9.67], [14.229, 5.134, 7.533], [0.464, 1.332, 3.145], [3.644, 5.671, 10.868], [12.738, 13.415, 8.773], [6.789, 1.045, 1.308], [4.332, 3.804, 3.644], [0.858, 12.908, 6.58], [3.868, 6.58, 3.626], [5.727, 10.9, 3.601], [1.452, 9.647, 3.984], [8.875, 5.834, 12.481], [5.188, 2.929, 12.834], [12.549, 10.193, 2.402], [6.573, 2.005, 6.478], [14.467, 11.404, 0.773], [10.175, 13.035, 9.631], [11.349, 2.674, 8.988], [5.199, 8.724, 6.208], [2.307, 7.443, 0.652]]}}, "run_times": ["melt and quench on a learned NEP in LAMMPS, and an anneal on PET-MAD-S 1.6, 6 runs (97 to 103 atoms): 663 to 1,206 s each on 4 vCPUs (AMD EPYC, Intel Xeon).", "r²SCAN+rVV10 relaxation in VASP, 6 runs (97 to 103 atoms): 473 to 1,652 s each on 16 vCPUs (AMD EPYC, Intel Xeon).", "r²SCAN response to a field in VASP (97 atoms): 2,195 s on 16 vCPUs (AMD EPYC).", "r²SCAN+rVV10 force constants in VASP (97 atoms): 435 s on 16 vCPUs (AMD EPYC).", "r²SCAN+rVV10 elastic constants in VASP, 6 runs (97 to 103 atoms): 572 to 1,318 s each on 16 vCPUs (AMD EPYC, Intel Xeon).", "HSE06 levels in VASP, 4 runs (97 to 103 atoms): 154 to 352 s each on 16 vCPUs (AMD EPYC, Intel Xeon).", "r²SCAN optical spectrum in VASP, 4 runs (97 to 103 atoms): 386 to 902 s each on 16 vCPUs (AMD EPYC, Intel Xeon).", "r²SCAN response to a field in VASP, with no result, 3 runs: 59 to 126 s each on 16 vCPUs (AMD EPYC, Intel Xeon)."]}